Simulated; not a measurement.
{"formula": "CuAlO2", "space_group": "R-3m", "property": "electric field gradients and quadrupole couplings", "method": {"name": "r²SCAN", "program": "dft", "known_error": "In our tests on 74 crystals, 83 quadrupole couplings of various elements lay typically 10% from the measured ones, and within 25% four times in five, though small ones can be far off."}, "notes": ["The gradients are for atoms at rest. Vzz is the tensor's principal value of largest size. A coupling is the size of eQVzz/h, for the isotope's tabulated quadrupole moment Q (Stone, IAEA, INDC(NDS)-0833, 2021).", "The remaining notes are on the crystal's structure and ground state.", "r²SCAN puts Cu's and Ag's filled d levels too high, so such a compound's gap is typically 0.8 to 1.5 eV too narrow, and can close."], "structure": {"cell": {"a": 2.845, "c": 16.943}, "sites": [["Cu", "3a", 0, 0, 0], ["Al", "3b", 0, 0, 0.5], ["O", "6c", 0, 0, 0.1098]], "relaxed_in": "r²SCAN", "starting_structure": "a calculated one from the Materials Project"}, "values": {"sites": {"Cu": {"Vzz_1e21_V_per_m2": -7.53, "asymmetry": 0.0, "Vzz_axis": "along c (towards a neighbouring O)", "isotope": "63Cu", "quadrupole_coupling_size_MHz": 40.0, "highest_NQR_line_MHz": 20.0}, "Al": {"Vzz_1e21_V_per_m2": 0.96, "asymmetry": 0.0, "isotope": "27Al", "quadrupole_coupling_size_MHz": 3.42, "highest_NQR_line_MHz": 1.03}, "O": {"Vzz_1e21_V_per_m2": 3.42, "asymmetry": 0.0, "isotope": "17O", "quadrupole_coupling_size_MHz": 2.12, "highest_NQR_line_MHz": 0.636}}}, "measured": ["The measured quadrupole coupling of its Cu atoms is 56.24 MHz, for ⁶³Cu, at 298 K, by nuclear quadrupole resonance (Ogloblichev et al., Applied Magnetic Resonance, 2019)."], "ground_state": {"method": "r²SCAN", "program": "dft", "energy_above_hull_meV_per_atom": 0, "magnetic_order": "none"}, "notes_on_the_results": {"notes": ["By Löwdin's projections, Cu's d orbitals hold 9.67 electrons, and dxy + dx²−y² − (dxz + dyz)/2 − dz² is +0.28, with z along the axis of Vzz. These counts move charge from anions to cations, so they compare only between sites with like neighbours, and to about 0.03 electron. A positive imbalance makes Vzz more positive, but uneven p orbitals, which aren't counted, often outweigh it."]}, "run_times": {"this_property": ["r²SCAN single point with electric field gradients (4 atoms, 1,323 k-points): 5 s on 4 vCPUs (Intel Xeon).", "r²SCAN single point (4 atoms, 1,323 k-points): 5 s on 4 vCPUs (AMD EPYC).", "Together these used 40 vCPU-seconds."]}}